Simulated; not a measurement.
{"formula": "HfTiAs2Te2", "space_group": "Imm2", "property": "relaxed structure and formation energy", "method": {"name": "r²SCAN", "program": "dft", "known_error": "On compounds other than oxides and halides in our tests, it missed measured formation enthalpies by 0.06 eV per atom and volumes by 1.6% on average. Its competing phases and elements may have used any of our builds. Put on one zero, their energies agreed within 0.13 meV per atom in nine of ten, but about one magnetic run in fifty ended in another state."}, "notes": ["A learned potential took the relaxation's first steps, and DFT finished it. No distortion of lower symmetry was looked for, except any that an order of spins or orbitals brings, so the crystal may be unstable against one.", "The values with spin–orbit coupling rest on a further run, with no atom moved. All the others leave it out.", "The hull is built from a list of measured and predicted phases of these elements, in the same method. Most of those were relaxed by a learned potential and then loosely by DFT, which in a few left the potential's cell as it was.", "In our tests the cohesive energies of 22 transition metals missed by 0.4 eV per atom on average, and a compound carries its elements' errors in proportion.", "The states at the Fermi level are averaged over about 0.1 eV.", "A label such as Te1 counts that element's sites, in the structure's order.", "Our list of phases has no other structure of this formula, so none was compared."], "structure": {"cell": {"a": 3.658, "b": 5.338, "c": 13.165}, "sites": [["Hf", "2a", 0, 0, 0], ["Ti", "2a", 0, 0, 0.237], ["As", "4d", 0, 0.2447, 0.623], ["Te", "2b", 0, 0.5, 0.3252], ["Te", "2b", 0, 0.5, 0.9042]], "relaxed_in": "r²SCAN", "before_relaxation": {"source": "a calculated one from the Open Quantum Materials Database", "space_group": "Imm2", "cell": {"a": 3.647, "b": 5.376, "c": 13.168}, "sites": [["Hf", "2a", 0, 0, 0], ["Ti", "2a", 0, 0, 0.2376], ["As", "4d", 0, 0.2469, 0.6241], ["Te", "2b", 0, 0.5, 0.3235], ["Te", "2b", 0, 0.5, 0.9055]]}}, "values": {"formation_energy_eV_per_atom": -0.817, "energy_above_hull_meV_per_atom": 33, "cohesive_energy_eV_per_atom": 4.37, "band_gap_eV": 0.0, "states_at_fermi_level_per_eV_per_atom": 0.12, "unenhanced_sommerfeld_coefficient_mJ_per_K2_per_mol_of_atoms": 0.28, "density_g_per_cm3": 8.16, "volume_Å3_per_atom": 21.42, "magnetic_order": "none", "formation_energy_with_spin_orbit_eV_per_atom": -0.814, "band_gap_with_spin_orbit_eV": 0.0, "states_at_fermi_level_with_spin_orbit_per_eV_per_atom": 0.11, "dimensions_of_bonding": 3, "is_polar": true, "nearest_neighbours_Å": {"As–As": 2.61, "Ti–As": 2.73, "Hf–As": 2.8, "Ti–Te": 2.86}, "neighbours": {"Hf": "4 As at 2.80 Å, 4 Te (2 at 2.94 and 2 at 2.95 Å), 1 Ti at 3.12 Å and 2 Hf at 3.66 Å", "Ti": "4 As at 2.73 Å, 4 Te (2 at 2.86 and 2 at 2.91 Å) and 1 Hf at 3.12 Å", "As": "2 As at 2.61 and 2.73 Å, 2 Ti at 2.73 Å and 2 Hf at 2.80 Å", "Te1": "2 Ti at 2.91 Å, 2 Hf at 2.94 Å and 4 Te at 3.40 Å", "Te2": "2 Ti at 2.86 Å, 2 Hf at 2.95 Å and 4 Te at 3.40 Å"}, "shortest_distances_of_other_pairs_Å": {"Ti–Ti": 3.66}, "lowest_mixture_of_other_formulas": [{"formula": "HfTe2", "space_group": "P-3m1", "share_of_atoms": 0.5, "formation_energy_eV_per_atom": -0.994, "structure_is_from": "the Materials Project"}, {"formula": "TiAs", "space_group": "P6_3/mmc", "share_of_atoms": 0.333, "formation_energy_eV_per_atom": -1.06, "structure_is_from": "the Materials Project"}, {"formula": "As", "share_of_atoms": 0.167}], "energy_above_that_mixture_meV_per_atom": 33}, "notes_on_the_results": {"notes": ["Through its 4 As and 4 Te, Hf shares faces with 2 Hf and 1 Ti, edges with 6 Ti, and corners with 2 Hf. Through its 4 As and 4 Te, Ti shares faces with 1 Hf and 2 Ti, edges with 6 Hf, and corners with 2 Ti.", "The formation energy is relative to hcp Hf, ω-Ti (lower in r²SCAN than its usual form), black As (not its usual form) and trigonal Te.", "No lower state came from starting with parallel spins.", "It has no gap, as the valence and conduction bands overlap, by at least 0.32 eV.", "With spin–orbit coupling it has no gap, as the valence and conduction bands overlap by at least 0.33 eV. Without it there is none, as they overlap by at least 0.32 eV. The two overlaps come from different k-points, so a change in them needn't all be the coupling's."]}, "run_times": {"relaxation_and_ground_state": ["The learned potential PET-MAD, first guess at the structure, which DFT may not use (6 atoms): 10 s on 4 vCPUs (Intel Xeon).", "r²SCAN single point, 5 runs (6 atoms): from 11 s (240 k-points, light settings) to 25 s (800 k-points) on 4 vCPUs (AMD EPYC), summing to 82 s.", "r²SCAN relaxation (6 atoms, 320 k-points, 11 steps): 53 s on 4 vCPUs (AMD EPYC).", "r²SCAN single point with band energies, 2 runs (6 atoms, 432 k-points): 15 s (bands at 258 k-points) and 27 s (bands at 916 k-points) on 16 vCPUs (AMD EPYC).", "r²SCAN single point with band energies, 2 runs (6 atoms, 432 k-points): 17 s (bands at 10 k-points) and 25 s (bands at 39 k-points) on 4 vCPUs (AMD EPYC).", "r²SCAN single point with density of states (6 atoms, 243 k-points, 1,944-point k-mesh for the density of states): 10 s on 16 vCPUs (AMD EPYC).", "r²SCAN+SOC single point with density of states (6 atoms, 243 k-points, 1,944-point k-mesh for the density of states): 38 s on 16 vCPUs (AMD EPYC).", "r²SCAN+SOC single point with band energies (6 atoms, 243 k-points, bands at 12 k-points): 14 s on 16 vCPUs (AMD EPYC).", "Together these used 40 vCPU-minutes."]}}